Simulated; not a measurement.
{"formula": "InWO4", "space_group": "Cmmm", "property": "electronic permittivity and Born charges", "method": {"name": "HSE06 perturbation theory, with the ions held, on the structure from r²SCAN+U (U = 3 eV on W), in its magnetic order", "program": "dft", "known_error": "In our tests of HSE06 on 15 magnetic insulators, beside four in which it gave no value or didn't finish, the electronic permittivity was typically 6% from the measured one, and no crystal's mean error was much over 10%, except in two compounds of Eu, whose values were 20 and 51% too high, but no tested crystal had a moment on a 4d or 5d metal."}, "notes": ["The indices and the reflectance, at normal incidence, hold well below the gap and above the vibrations, and the polarisability is by Clausius and Mossotti's relation. A single permittivity is a mean over directions, and the single index and the reflectance follow from the mean electronic permittivity. The principal indices are listed lowest first, and the birefringence is their spread.", "Tensors have x along a and y in the plane of a and b, and a Born tensor is that of the atom at its site's listed position, with a row for each direction of the field. An element's sites are numbered in the structure's order.", "The structure's stability wasn't tested in HSE06.", "The values leave out spin–orbit coupling.", "The remaining notes are on the crystal's structure and ground state.", "The gap in r²SCAN+U may be too narrow, but a U on Mo or W can also open a gap in a crystal that is really a metal.", "The magnetic orders were compared without spin–orbit coupling, which is strong on W, and can change which is lowest.", "r²SCAN+U can choose the wrong magnetic order, or give one to a crystal that really has none.", "A U can give moments to a compound with one d electron that really has none, as it does the metal SrVO₃, and VO₂, whose ions really pair."], "caution": "The crystal's structure or ground state is in some doubt; see the notes after the results.", "values": {"electronic_permittivity": 4.77, "refractive_index": 2.18, "principal_refractive_indices": [2.002, 2.252, 2.288], "birefringence": 0.285, "reflectance_below_the_gap": 0.138, "electronic_polarisability_Å3_per_formula_unit": 9.66, "electronic_permittivity_tensor": [[5.07, 0, 0], [0, 4.01, 0], [0, 0, 5.23]], "born_charges_e": [{"site": "In", "mean": 4.01, "tensor": [[4.52, 0, 0], [0, 4.07, 0], [0, 0, 3.45]]}, {"site": "W", "mean": 6.4, "tensor": [[7.69, 0, 0], [0, 3.39, 0], [0, 0, 8.11]]}, {"site": "O1", "mean": -2.7, "tensor": [[-4.77, 0, 0], [0, -1.22, 0], [0, 0, -2.11]]}, {"site": "O2", "mean": -2.51, "tensor": [[-1.34, 0, 0], [0, -2.52, 0], [0, 0, -3.67]]}]}, "structure": {"cell": {"a": 6.641, "b": 6.765, "c": 3.235}, "sites": [["In", "2a", 0, 0, 0], ["W", "2c", 0.5, 0, 0.5], ["O", "4h", 0.2141, 0, 0.5], ["O", "4i", 0, 0.318, 0]], "relaxed_in": "r²SCAN+U (U = 3 eV on W)", "starting_structure": "a calculated one, made by putting other elements into a structure from the Materials Project or the Crystallography Open Database and relaxing it with the learned potential PET-OMat"}, "ground_state": {"method": "r²SCAN+U", "program": "dft", "energy_above_hull_meV_per_atom": 0, "magnetic_order": "ferromagnetic", "kind_of_order_is_decided_in_this_method": false}, "notes_on_the_results": {"notes": ["The remaining notes are on the crystal's structure and ground state.", "The magnetic order is undecided, since the lowest states are too close to rank with confidence.", "The gap depends on the order: in r²SCAN+U and on the same k-points, another state, with opposed spins and no net moment, has a gap that is 0.12 eV wider.", "A U works against bonds between atoms of Mo or W, and favours moments in their place: in our tests with r²SCAN, it removed the pairs of MoO₂'s measured structure, and took the real La₂Mo₂O₇ from 9 to 67 meV per atom above the hull. Here such atoms have moments and lie near enough to bond, so those moments, the structure and any gap may be false, and the crystal may seem more stable than it is."]}, "run_times": {"this_property": ["HSE06 single point (6 atoms, 54 k-points, spin-polarised): 19 s on 16 vCPUs (AMD EPYC).", "HSE06 DFPT permittivity and Born charges with their ground state (6 atoms, 54 k-points, 360-point k-mesh for the field's response in a reduced basis, 504-point k-mesh for the sum of the electric susceptibility, 4×4×4 k-mesh for the exact exchange in that response, spin-polarised): 12 min on 32 vCPUs (AMD EPYC).", "Together these used 6.5 vCPU-hours."]}}